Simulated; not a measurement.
{"formula": "LaCo2Si", "space_group": "R-3m", "property": "magnetic ground state among collinear orders", "method": {"name": "r²SCAN", "program": "dft", "known_error": "On metals of V to Ni other than oxides and halides in our tests, it told rightly whether a magnet has a net moment or is an antiferromagnet in 82 of 96, made strong magnets' net moments 14% too large on average, and gave moments to 13 of 22 that have no magnetic order. Its competing phases and elements may have used any of our builds. Put on one zero, their energies agreed within 0.13 meV per atom in nine of ten, but about one magnetic run in fifty ended in another state."}, "notes": ["The moments are spins alone, and a site's is that within a sphere whose radius is about 0.4 of its atom's shortest bond.", "r²SCAN puts the magnetic metals Cr, Fe and Co too low in energy beside many of their compounds, so one that has been made can seem unstable, most of all where that element is among its competing phases.", "Plain r²SCAN's moments in the antiferromagnetic metals that we tested were about right where the measured ones are large, but 1 to 2 μB too high where those are about 2 μB or less. Plain r²SCAN also gives moments, small or large, to many metals that have no magnetic order."], "caution": "Some of these results are doubtful; see the notes after them.", "values": {"magnetic_order": "antiferromagnetic", "kind_of_order_is_decided_in_this_method": true, "net_moment_μB_per_formula_unit": 0.0, "site_moments_μB": {"Co": [1.63, -1.63]}, "list_of_orders": [{"order": "the ground state's order (spins opposed in none of the Co–Co pairs at 2.40 Å and all at 5.25 Å)", "energy_meV_per_magnetic_atom": -13.2}, {"order": "parallel spins", "energy_meV_per_magnetic_atom": 0}, {"order": "spins opposed in 1/3 of the Co–Co pairs at 2.40 Å and 1/3 at 5.25 Å (1.2 μB on Co)", "energy_meV_per_magnetic_atom": 96}, {"order": "spins opposed in 1/3 of the Co–Co pairs at 2.40 Å and 2/3 at 5.25 Å (1.2 μB on Co)", "energy_meV_per_magnetic_atom": 97}]}, "structure": {"cell": {"a": 4.074, "c": 15.489}, "sites": [["La", "3a", 0, 0, 0], ["Co", "6c", 0, 0, 0.1814], ["Si", "3b", 0, 0, 0.5]], "relaxed_in": "r²SCAN", "starting_structure": "a calculated one from the Alexandria database"}, "ground_state": {"method": "r²SCAN", "program": "dft", "energy_above_hull_meV_per_atom": 99}, "notes_on_the_results": {"notes": ["By their coarse meshes of k-points, the list's energies can be several meV off.", "Spins are parallel out to 4.73 Å, and opposed in all of the Co–Co pairs at 5.26 Å and in all at 5.62 Å. The spins form alternating (001) layers, 5.2 Å apart.", "This is the lowest state found from nine collinear starts. The list's distances and energies, per Co, are from rougher runs with fewer k-points, on the structure relaxed from parallel spins. With the two compared states relaxed and with the full k-points, this state lies 14.4 meV per Co below parallel spins. The list leaves out further states, from +126 up."]}}